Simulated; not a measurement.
{"formula": "IrPt3Zn4", "space_group": "P4/mmm", "property": "optical response and colour of a metal", "method": {"name": "r²SCAN", "program": "dft", "known_error": "In our tests on 21 metals, its reflectance near 633 nm missed the measured one by 4 percentage points in the median, but by 19 to 28 in copper, TiN and AuAl₂, and in an earlier test by 38 in VN."}, "notes": ["The spectrum is that of independent particles, without local fields or spin–orbit coupling. The free electrons' damping isn't calculated, but taken as 0.1 eV. The transitions between bands are smeared by 0.1 eV, and their lifetimes, which would smooth peaks and dips, are left out.", "A reflectance is a flat surface's at normal incidence, and the colour is that of its mirror reflection in daylight. They and ε are means over polarisations. The film is free-standing and has that mean ε, and the sunlight is AM1.5G. The sphere is far smaller than the wavelength, and a value for a range is a mean over photon energy.", "The lowest plasmon is taken as the first energy at which ε₁ rises through zero with an ε₂ under 2, or under 5 if that zero is sharp. The strongest peak of energy loss can lie far higher. Over 8 eV ε₁ often grazes zero, so the plasmon can be many eV wide, and another zero could have counted. Its energy hasn't been tested against measurement."], "structure": {"cell": {"a": 2.852, "c": 13.807}, "sites": [["Ir", "1a", 0, 0, 0], ["Pt", "1b", 0, 0, 0.5], ["Pt", "2g", 0, 0, 0.2482], ["Zn", "2h", 0.5, 0.5, 0.1215], ["Zn", "2h", 0.5, 0.5, 0.3734]], "relaxed_in": "r²SCAN", "starting_structure": "a calculated one from the Alexandria database"}, "values": {"unscreened_plasma_energy_of_free_electrons_eV": 6.78, "least_unscreened_plasma_energy_over_polarisations_eV": 6.71, "polarisation_of_plasmon_and_onset": "none, as they are those of the mean ε", "lowest_plasmon_eV": 16.79, "interband_onset_eV": null, "reflectance_percent": {"450 nm": 51, "550 nm": 57, "633 nm": 63, "650 nm": 63}, "permittivity_at_633_nm": {"ε1": -7.8, "ε2": 15}, "interband_ε2": {"0.5 eV": 51, "0.75 eV": 37, "1 eV": 25, "1.25 eV": 18, "1.5 eV": 16, "2 eV": 14, "3 eV": 11, "5 eV": 6.3}, "plasmonic_quality_−ε1/ε2_at_633_nm": 0.53, "colour_CIELAB": {"L*": 81, "a*": 3, "b*": 6, "C*": 7}, "sunlight_absorbed_by_an_opaque_piece_percent": 33, "daylight_through_a_10_nm_film_percent": 32, "width_of_hyperbolic_range_eV": 0.0, "absorption_of_a_small_sphere_in_water_um2_per_um3": {"400 to 700 nm": 20, "700 to 1350 nm": 5.2}, "mean_interband_ε2_from_800_to_2500_nm": 27}, "ground_state": {"method": "r²SCAN", "program": "dft", "energy_above_hull_meV_per_atom": 28, "magnetic_order": "none"}, "notes_on_the_results": {"notes": ["The free electrons' plasma energy is 6.78 eV (6.7 across c and 6.9 along c). The mean ε₁ first rises through zero at 4.48 eV, but with an ε₂ of 6.3 that is too damped to count as a plasmon. The lowest zero that is sharp, or has little loss, is the plasmon at 16.79 eV.", "The mean ε₂ of the transitions between bands is already over 1 at 0.3 eV, the lowest energy that is looked at, so no onset is given. A clear window, in which it stays under 1 just above the plasmon, is looked for only where the plasmon lies under 5 eV.", "At 633 nm, by axis, ε is −3.8 + 17i across c and −16 + 11i along c. Depending on the polarisation, it reflects 56% across c and 77% along c, a contrast of 21 points.", "The absorption of a small sphere of it in water has no strong, clear peak between 0.5 and 5 eV, but rises to 53 μm² per μm³ by 5 eV. The sphere's plasmon needs ε₁ near −3.5 and a small ε₂.", "From 7.15 eV to 7.79 eV, ε₁ is negative for one polarisation and positive for another, and that is the widest of several such stretches. But to count as hyperbolic it has to be larger in size than ε₂ in both, and no such range is 0.05 eV wide. Within that stretch it comes nearest at 7.40 eV, where ε is −0.19 + 5.6i across c and 0.45 + 4.7i along c."]}, "run_times": {"this_property": ["r²SCAN single point with independent-particle optics (8 atoms, 512 k-points, 128-point k-mesh for the optics, 117 bands, k·p interpolation between the k-points): 82 s on 4 vCPUs (AMD EPYC)."]}}